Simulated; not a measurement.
{"series": "on several surfaces: AlMe₂Cl monomer binds at X–H and loses Cl as HCl", "what_changes": "the surface", "about": "These values are gathered from the members' own records, and the series may have further members that aren't given here. A pair of members is compared in the methods that have both. The methods disagree on it if two put it in opposite orders, each by more than any stated margin, and it's otherwise too close to tell if one is within that margin. Signs are counted likewise. A percentage is null where the mean size is within the margin. Agreement between methods doesn't show that they're right.", "quantities": [{"quantity": "the barrier from the lowest earlier minimum on the surface to the saddle, in eV", "methods_and_checks": [{"for": ["hydroxylated α-Al₂O₃(0001), with 15.3 bridging OH per nm²"], "about": "Plane-wave PAW DFT on slabs in VASP 6.6.1, with no zero-point terms. A learned potential proposed the structures, r²SCAN+rVV10 converged them, and any other method is a single point on those. This sort of step missed our check against measurements. Against 4 measured apparent activation energies, of silanes with silica's OH and of water with Al–CH₃, with zero-point terms added, r²SCAN+rVV10 was off by 0.27 eV on average (31% of their mean size), and too low in 2. On the same structures the error was 0.26 eV (30%) in HSE06-D3(BJ), 0.28 eV (33%) in rev-vdW-DF2, 0.48 eV (56%) in RPBE. Of 5 differences over 0.3 eV between those cases, r²SCAN+rVV10 had the right sign in 3, and was off by 0.45 eV (55%) on average. One reference was measured in supercritical CO₂, and one is our slope through two measured rates. No barrier of a metal precursor, or on a nitride, was checked. As a rough test of energies, one molecule's ligand exchanges in r²SCAN+rVV10 released this share of a whole cycle's measured heat, which includes the film's condensation: 72% for Al₂O₃. These checks, and any counts of repeated searches, are from calculations in our DFT code, another code. On our DFT code's structures for 81 cases, VASP's barriers and energies differed from that code's by a mean 0.016 eV in r²SCAN+rVV10 (1.4% of their mean size), by 0.009 eV or less in HSE06-D3(BJ) and RPBE (under 1%), and by 0.031 eV in rev-vdW-DF2 (3%). In the 38 quickest of 64 cases that were repeated whole, r²SCAN+rVV10's values differed by a median 0.013 eV (1%). But three of those searches ended with another path or site, and had values up to fourfold, or 1.5 eV, apart. RPBE has no dispersion term, so can put a state that dispersion binds, as it does a large adsorbed molecule, far too high. The methods' agreement is therefore also counted without it."}, {"for": ["α-cristobalite SiO₂(101) with 4.9 single silanols per nm²", "β-Si₃N₄(0001) with 6.0 NH₂ and 6.0 NH per nm²"], "about": "Plane-wave PAW DFT on slabs in VASP 6.6.1, with no zero-point terms. A learned potential proposed the structures, r²SCAN+rVV10 converged them, and any other method is a single point on those. This sort of step missed our check against measurements. Against 4 measured apparent activation energies, of silanes with silica's OH and of water with Al–CH₃, with zero-point terms added, r²SCAN+rVV10 was off by 0.27 eV on average (31% of their mean size), and too low in 2. On the same structures the error was 0.26 eV (30%) in HSE06-D3(BJ), 0.28 eV (33%) in rev-vdW-DF2, 0.48 eV (56%) in RPBE. Of 5 differences over 0.3 eV between those cases, r²SCAN+rVV10 had the right sign in 3, and was off by 0.45 eV (55%) on average. One reference was measured in supercritical CO₂, and one is our slope through two measured rates. No barrier of a metal precursor, or on a nitride, was checked. As a rough test of energies, one molecule's ligand exchanges in r²SCAN+rVV10 released this share of a whole cycle's measured heat, which includes the film's condensation: 72% for Al₂O₃. These checks, and any counts of repeated searches, are from calculations in our DFT code, another code. On our DFT code's structures for 81 cases, VASP's barriers and energies differed from that code's by a mean 0.016 eV in r²SCAN+rVV10 (1.4% of their mean size), by 0.009 eV or less in HSE06-D3(BJ) and RPBE (under 1%), and by 0.031 eV in rev-vdW-DF2 (3%). In the 38 quickest of 64 cases that were repeated whole, r²SCAN+rVV10's values differed by a median 0.013 eV (1%). But three of those searches ended with another path or site, and had values up to fourfold, or 1.5 eV, apart. RPBE has no dispersion term, so can put a state that dispersion binds, as it does a large adsorbed molecule, far too high. The methods' agreement is therefore also counted without it. A value “on a cluster” is a hybrid's on the slab, corrected to the named method on a cluster that is cut from it, and so isn't independent of that hybrid's."}], "members": [{"member": "hydroxylated α-Al₂O₃(0001), with 15.3 bridging OH per nm²", "note": "Its value was withheld."}, {"member": "α-cristobalite SiO₂(101) with 4.9 single silanols per nm²", "r²SCAN+rVV10": 0.65, "CCSD(T) on a cluster": 0.73, "HSE06-D3(BJ)": 0.69, "rev-vdW-DF2": 0.59, "RPBE": 0.78, "ωB97M-V on a cluster": 0.69}, {"member": "β-Si₃N₄(0001) with 6.0 NH₂ and 6.0 NH per nm²", "note": "Its own record lists a doubt. Its saddle is very loose, or another motion's.", "r²SCAN+rVV10": 1.81, "HSE06-D3(BJ)": 1.83, "rev-vdW-DF2": 1.72, "RPBE": 1.68, "ωB97M-V on a cluster": 1.83}], "agreement": {"margin": 0.03, "all methods but CCSD(T) on a cluster and RPBE and ωB97M-V on a cluster": {"on_each_member's_sign": {"agree": 2, "disagree": 0}, "on_each_pair's_order": {"agree": 1, "disagree": 0}}, "all methods": {"on_each_member's_sign": {"agree": 2, "disagree": 0}, "on_each_pair's_order": {"agree": 1, "disagree": 0}}, "HSE06-D3(BJ) against r²SCAN+rVV10": {"on_each_member's_sign": {"agree": 2, "disagree": 0}, "on_each_pair's_order": {"agree": 1, "disagree": 0}, "mean_difference": 0.03, "mean_absolute_difference_as_percent_of_the_mean_size": 2.4, "mean_absolute_difference_in_changes_between_members_as_percent_of_their_mean_size": 1.7}, "rev-vdW-DF2 against r²SCAN+rVV10": {"on_each_member's_sign": {"agree": 2, "disagree": 0}, "on_each_pair's_order": {"agree": 1, "disagree": 0}, "mean_difference": -0.075, "mean_absolute_difference_as_percent_of_the_mean_size": 6.1, "mean_absolute_difference_in_changes_between_members_as_percent_of_their_mean_size": 2.6}, "RPBE against r²SCAN+rVV10": {"on_each_member's_sign": {"agree": 2, "disagree": 0}, "on_each_pair's_order": {"agree": 1, "disagree": 0}, "mean_difference": 0.0, "mean_absolute_difference_as_percent_of_the_mean_size": 10.6, "mean_absolute_difference_in_changes_between_members_as_percent_of_their_mean_size": 22.4}, "ωB97M-V on a cluster against r²SCAN+rVV10": {"on_each_member's_sign": {"agree": 2, "disagree": 0}, "on_each_pair's_order": {"agree": 1, "disagree": 0}, "mean_difference": 0.03, "mean_absolute_difference_as_percent_of_the_mean_size": 2.4, "mean_absolute_difference_in_changes_between_members_as_percent_of_their_mean_size": 1.7}}}, {"quantity": "the largest rise on the whole way from the reactants to the products, any desorption included, in eV", "methods_and_checks": [{"for": ["hydroxylated α-Al₂O₃(0001), with 15.3 bridging OH per nm²"], "about": "Plane-wave PAW DFT on slabs in VASP 6.6.1, with no zero-point terms. A learned potential proposed the structures, r²SCAN+rVV10 converged them, and any other method is a single point on those. This sort of step missed our check against measurements. Against 4 measured apparent activation energies, of silanes with silica's OH and of water with Al–CH₃, with zero-point terms added, r²SCAN+rVV10 was off by 0.27 eV on average (31% of their mean size), and too low in 2. On the same structures the error was 0.26 eV (30%) in HSE06-D3(BJ), 0.28 eV (33%) in rev-vdW-DF2, 0.48 eV (56%) in RPBE. Of 5 differences over 0.3 eV between those cases, r²SCAN+rVV10 had the right sign in 3, and was off by 0.45 eV (55%) on average. One reference was measured in supercritical CO₂, and one is our slope through two measured rates. No barrier of a metal precursor, or on a nitride, was checked. As a rough test of energies, one molecule's ligand exchanges in r²SCAN+rVV10 released this share of a whole cycle's measured heat, which includes the film's condensation: 72% for Al₂O₃. These checks, and any counts of repeated searches, are from calculations in our DFT code, another code. On our DFT code's structures for 81 cases, VASP's barriers and energies differed from that code's by a mean 0.016 eV in r²SCAN+rVV10 (1.4% of their mean size), by 0.009 eV or less in HSE06-D3(BJ) and RPBE (under 1%), and by 0.031 eV in rev-vdW-DF2 (3%). In the 38 quickest of 64 cases that were repeated whole, r²SCAN+rVV10's values differed by a median 0.013 eV (1%). But three of those searches ended with another path or site, and had values up to fourfold, or 1.5 eV, apart. RPBE has no dispersion term, so can put a state that dispersion binds, as it does a large adsorbed molecule, far too high. The methods' agreement is therefore also counted without it."}, {"for": ["α-cristobalite SiO₂(101) with 4.9 single silanols per nm²", "β-Si₃N₄(0001) with 6.0 NH₂ and 6.0 NH per nm²"], "about": "Plane-wave PAW DFT on slabs in VASP 6.6.1, with no zero-point terms. A learned potential proposed the structures, r²SCAN+rVV10 converged them, and any other method is a single point on those. This sort of step missed our check against measurements. Against 4 measured apparent activation energies, of silanes with silica's OH and of water with Al–CH₃, with zero-point terms added, r²SCAN+rVV10 was off by 0.27 eV on average (31% of their mean size), and too low in 2. On the same structures the error was 0.26 eV (30%) in HSE06-D3(BJ), 0.28 eV (33%) in rev-vdW-DF2, 0.48 eV (56%) in RPBE. Of 5 differences over 0.3 eV between those cases, r²SCAN+rVV10 had the right sign in 3, and was off by 0.45 eV (55%) on average. One reference was measured in supercritical CO₂, and one is our slope through two measured rates. No barrier of a metal precursor, or on a nitride, was checked. As a rough test of energies, one molecule's ligand exchanges in r²SCAN+rVV10 released this share of a whole cycle's measured heat, which includes the film's condensation: 72% for Al₂O₃. These checks, and any counts of repeated searches, are from calculations in our DFT code, another code. On our DFT code's structures for 81 cases, VASP's barriers and energies differed from that code's by a mean 0.016 eV in r²SCAN+rVV10 (1.4% of their mean size), by 0.009 eV or less in HSE06-D3(BJ) and RPBE (under 1%), and by 0.031 eV in rev-vdW-DF2 (3%). In the 38 quickest of 64 cases that were repeated whole, r²SCAN+rVV10's values differed by a median 0.013 eV (1%). But three of those searches ended with another path or site, and had values up to fourfold, or 1.5 eV, apart. RPBE has no dispersion term, so can put a state that dispersion binds, as it does a large adsorbed molecule, far too high. The methods' agreement is therefore also counted without it. A value “on a cluster” is a hybrid's on the slab, corrected to the named method on a cluster that is cut from it, and so isn't independent of that hybrid's."}], "members": [{"member": "hydroxylated α-Al₂O₃(0001), with 15.3 bridging OH per nm²", "note": "Its own record lists a doubt.", "r²SCAN+rVV10": 1.69, "HSE06-D3(BJ)": 1.67, "rev-vdW-DF2": 1.55, "RPBE": 1.32}, {"member": "α-cristobalite SiO₂(101) with 4.9 single silanols per nm²", "r²SCAN+rVV10": 0.68, "CCSD(T) on a cluster": 0.73, "HSE06-D3(BJ)": 0.72, "rev-vdW-DF2": 0.6, "RPBE": 0.78, "ωB97M-V on a cluster": 0.69}, {"member": "β-Si₃N₄(0001) with 6.0 NH₂ and 6.0 NH per nm²", "note": "Its own record lists a doubt.", "r²SCAN+rVV10": 2.04, "HSE06-D3(BJ)": 2.08, "rev-vdW-DF2": 1.94, "RPBE": 1.68, "ωB97M-V on a cluster": 2.05}], "agreement": {"margin": 0.03, "all methods but RPBE and CCSD(T) on a cluster and ωB97M-V on a cluster": {"on_each_member's_sign": {"agree": 3, "disagree": 0}, "on_each_pair's_order": {"agree": 3, "disagree": 0}}, "all methods": {"on_each_member's_sign": {"agree": 3, "disagree": 0}, "on_each_pair's_order": {"agree": 3, "disagree": 0}}, "HSE06-D3(BJ) against r²SCAN+rVV10": {"on_each_member's_sign": {"agree": 3, "disagree": 0}, "on_each_pair's_order": {"agree": 3, "disagree": 0}, "mean_difference": 0.02, "mean_absolute_difference_as_percent_of_the_mean_size": 2.3, "mean_absolute_difference_in_changes_between_members_as_percent_of_their_mean_size": 4.4}, "rev-vdW-DF2 against r²SCAN+rVV10": {"on_each_member's_sign": {"agree": 3, "disagree": 0}, "on_each_pair's_order": {"agree": 3, "disagree": 0}, "mean_difference": -0.107, "mean_absolute_difference_as_percent_of_the_mean_size": 7.3, "mean_absolute_difference_in_changes_between_members_as_percent_of_their_mean_size": 4.4}, "RPBE against r²SCAN+rVV10": {"on_each_member's_sign": {"agree": 3, "disagree": 0}, "on_each_pair's_order": {"agree": 3, "disagree": 0}, "mean_difference": -0.21, "mean_absolute_difference_as_percent_of_the_mean_size": 18.8, "mean_absolute_difference_in_changes_between_members_as_percent_of_their_mean_size": 34.6}, "ωB97M-V on a cluster against r²SCAN+rVV10": {"on_each_member's_sign": {"agree": 2, "disagree": 0}, "on_each_pair's_order": {"agree": 1, "disagree": 0}, "mean_difference": 0.01, "mean_absolute_difference_as_percent_of_the_mean_size": 0.7, "mean_absolute_difference_in_changes_between_members_as_percent_of_their_mean_size": 0.0}}}, {"quantity": "the saddle's energy from the gas, in eV", "methods_and_checks": [{"for": ["hydroxylated α-Al₂O₃(0001), with 15.3 bridging OH per nm²"], "about": "Plane-wave PAW DFT on slabs in VASP 6.6.1, with no zero-point terms. A learned potential proposed the structures, r²SCAN+rVV10 converged them, and any other method is a single point on those. This sort of step missed our check against measurements. Against 4 measured apparent activation energies, of silanes with silica's OH and of water with Al–CH₃, with zero-point terms added, r²SCAN+rVV10 was off by 0.27 eV on average (31% of their mean size), and too low in 2. On the same structures the error was 0.26 eV (30%) in HSE06-D3(BJ), 0.28 eV (33%) in rev-vdW-DF2, 0.48 eV (56%) in RPBE. Of 5 differences over 0.3 eV between those cases, r²SCAN+rVV10 had the right sign in 3, and was off by 0.45 eV (55%) on average. One reference was measured in supercritical CO₂, and one is our slope through two measured rates. No barrier of a metal precursor, or on a nitride, was checked. As a rough test of energies, one molecule's ligand exchanges in r²SCAN+rVV10 released this share of a whole cycle's measured heat, which includes the film's condensation: 72% for Al₂O₃. These checks, and any counts of repeated searches, are from calculations in our DFT code, another code. On our DFT code's structures for 81 cases, VASP's barriers and energies differed from that code's by a mean 0.016 eV in r²SCAN+rVV10 (1.4% of their mean size), by 0.009 eV or less in HSE06-D3(BJ) and RPBE (under 1%), and by 0.031 eV in rev-vdW-DF2 (3%). In the 38 quickest of 64 cases that were repeated whole, r²SCAN+rVV10's values differed by a median 0.013 eV (1%). But three of those searches ended with another path or site, and had values up to fourfold, or 1.5 eV, apart. RPBE has no dispersion term, so can put a state that dispersion binds, as it does a large adsorbed molecule, far too high. The methods' agreement is therefore also counted without it."}, {"for": ["α-cristobalite SiO₂(101) with 4.9 single silanols per nm²", "β-Si₃N₄(0001) with 6.0 NH₂ and 6.0 NH per nm²"], "about": "Plane-wave PAW DFT on slabs in VASP 6.6.1, with no zero-point terms. A learned potential proposed the structures, r²SCAN+rVV10 converged them, and any other method is a single point on those. This sort of step missed our check against measurements. Against 4 measured apparent activation energies, of silanes with silica's OH and of water with Al–CH₃, with zero-point terms added, r²SCAN+rVV10 was off by 0.27 eV on average (31% of their mean size), and too low in 2. On the same structures the error was 0.26 eV (30%) in HSE06-D3(BJ), 0.28 eV (33%) in rev-vdW-DF2, 0.48 eV (56%) in RPBE. Of 5 differences over 0.3 eV between those cases, r²SCAN+rVV10 had the right sign in 3, and was off by 0.45 eV (55%) on average. One reference was measured in supercritical CO₂, and one is our slope through two measured rates. No barrier of a metal precursor, or on a nitride, was checked. As a rough test of energies, one molecule's ligand exchanges in r²SCAN+rVV10 released this share of a whole cycle's measured heat, which includes the film's condensation: 72% for Al₂O₃. These checks, and any counts of repeated searches, are from calculations in our DFT code, another code. On our DFT code's structures for 81 cases, VASP's barriers and energies differed from that code's by a mean 0.016 eV in r²SCAN+rVV10 (1.4% of their mean size), by 0.009 eV or less in HSE06-D3(BJ) and RPBE (under 1%), and by 0.031 eV in rev-vdW-DF2 (3%). In the 38 quickest of 64 cases that were repeated whole, r²SCAN+rVV10's values differed by a median 0.013 eV (1%). But three of those searches ended with another path or site, and had values up to fourfold, or 1.5 eV, apart. RPBE has no dispersion term, so can put a state that dispersion binds, as it does a large adsorbed molecule, far too high. The methods' agreement is therefore also counted without it. A value “on a cluster” is a hybrid's on the slab, corrected to the named method on a cluster that is cut from it, and so isn't independent of that hybrid's."}], "members": [{"member": "hydroxylated α-Al₂O₃(0001), with 15.3 bridging OH per nm²", "note": "Its value was withheld."}, {"member": "α-cristobalite SiO₂(101) with 4.9 single silanols per nm²", "r²SCAN+rVV10": -0.81, "CCSD(T) on a cluster": -0.73, "HSE06-D3(BJ)": -0.78, "rev-vdW-DF2": -0.7, "RPBE": 0.27, "ωB97M-V on a cluster": -0.77}, {"member": "β-Si₃N₄(0001) with 6.0 NH₂ and 6.0 NH per nm²", "note": "Its own record lists a doubt. Its saddle is very loose, or another motion's.", "r²SCAN+rVV10": 0.0, "HSE06-D3(BJ)": -0.07, "rev-vdW-DF2": 0.08, "RPBE": 0.88, "ωB97M-V on a cluster": -0.03}], "agreement": {"margin": 0.03, "all methods but CCSD(T) on a cluster and RPBE and ωB97M-V on a cluster": {"on_each_member's_sign": {"agree": 1, "disagree": 1}, "on_each_pair's_order": {"agree": 1, "disagree": 0}}, "all methods": {"on_each_member's_sign": {"agree": 0, "disagree": 2}, "on_each_pair's_order": {"agree": 1, "disagree": 0}}, "HSE06-D3(BJ) against r²SCAN+rVV10": {"on_each_member's_sign": {"agree": 1, "disagree": 0, "too_close_to_tell": 1}, "on_each_pair's_order": {"agree": 1, "disagree": 0}, "mean_difference": -0.02, "mean_absolute_difference_as_percent_of_the_mean_size": 12.3, "mean_absolute_difference_in_changes_between_members_as_percent_of_their_mean_size": 12.3}, "rev-vdW-DF2 against r²SCAN+rVV10": {"on_each_member's_sign": {"agree": 1, "disagree": 0, "too_close_to_tell": 1}, "on_each_pair's_order": {"agree": 1, "disagree": 0}, "mean_difference": 0.095, "mean_absolute_difference_as_percent_of_the_mean_size": 23.5, "mean_absolute_difference_in_changes_between_members_as_percent_of_their_mean_size": 3.7}, "RPBE against r²SCAN+rVV10": {"on_each_member's_sign": {"agree": 0, "disagree": 1, "too_close_to_tell": 1}, "on_each_pair's_order": {"agree": 1, "disagree": 0}, "mean_difference": 0.98, "mean_absolute_difference_as_percent_of_the_mean_size": 242.0, "mean_absolute_difference_in_changes_between_members_as_percent_of_their_mean_size": 24.7}, "ωB97M-V on a cluster against r²SCAN+rVV10": {"on_each_member's_sign": {"agree": 1, "disagree": 0, "too_close_to_tell": 1}, "on_each_pair's_order": {"agree": 1, "disagree": 0}, "mean_difference": 0.005, "mean_absolute_difference_as_percent_of_the_mean_size": 8.6, "mean_absolute_difference_in_changes_between_members_as_percent_of_their_mean_size": 8.6}}}, {"quantity": "the adsorption energy, in eV", "methods_and_checks": [{"for": ["hydroxylated α-Al₂O₃(0001), with 15.3 bridging OH per nm²"], "about": "Plane-wave PAW DFT on slabs in VASP 6.6.1, with no zero-point terms. A learned potential proposed the structures, r²SCAN+rVV10 converged them, and any other method is a single point on those. This sort of step missed our check against measurements. Against 4 measured apparent activation energies, of silanes with silica's OH and of water with Al–CH₃, with zero-point terms added, r²SCAN+rVV10 was off by 0.27 eV on average (31% of their mean size), and too low in 2. On the same structures the error was 0.26 eV (30%) in HSE06-D3(BJ), 0.28 eV (33%) in rev-vdW-DF2, 0.48 eV (56%) in RPBE. Of 5 differences over 0.3 eV between those cases, r²SCAN+rVV10 had the right sign in 3, and was off by 0.45 eV (55%) on average. One reference was measured in supercritical CO₂, and one is our slope through two measured rates. No barrier of a metal precursor, or on a nitride, was checked. As a rough test of energies, one molecule's ligand exchanges in r²SCAN+rVV10 released this share of a whole cycle's measured heat, which includes the film's condensation: 72% for Al₂O₃. These checks, and any counts of repeated searches, are from calculations in our DFT code, another code. On our DFT code's structures for 81 cases, VASP's barriers and energies differed from that code's by a mean 0.016 eV in r²SCAN+rVV10 (1.4% of their mean size), by 0.009 eV or less in HSE06-D3(BJ) and RPBE (under 1%), and by 0.031 eV in rev-vdW-DF2 (3%). In the 38 quickest of 64 cases that were repeated whole, r²SCAN+rVV10's values differed by a median 0.013 eV (1%). But three of those searches ended with another path or site, and had values up to fourfold, or 1.5 eV, apart. RPBE has no dispersion term, so can put a state that dispersion binds, as it does a large adsorbed molecule, far too high. The methods' agreement is therefore also counted without it."}, {"for": ["α-cristobalite SiO₂(101) with 4.9 single silanols per nm²", "β-Si₃N₄(0001) with 6.0 NH₂ and 6.0 NH per nm²"], "about": "Plane-wave PAW DFT on slabs in VASP 6.6.1, with no zero-point terms. A learned potential proposed the structures, r²SCAN+rVV10 converged them, and any other method is a single point on those. This sort of step missed our check against measurements. Against 4 measured apparent activation energies, of silanes with silica's OH and of water with Al–CH₃, with zero-point terms added, r²SCAN+rVV10 was off by 0.27 eV on average (31% of their mean size), and too low in 2. On the same structures the error was 0.26 eV (30%) in HSE06-D3(BJ), 0.28 eV (33%) in rev-vdW-DF2, 0.48 eV (56%) in RPBE. Of 5 differences over 0.3 eV between those cases, r²SCAN+rVV10 had the right sign in 3, and was off by 0.45 eV (55%) on average. One reference was measured in supercritical CO₂, and one is our slope through two measured rates. No barrier of a metal precursor, or on a nitride, was checked. As a rough test of energies, one molecule's ligand exchanges in r²SCAN+rVV10 released this share of a whole cycle's measured heat, which includes the film's condensation: 72% for Al₂O₃. These checks, and any counts of repeated searches, are from calculations in our DFT code, another code. On our DFT code's structures for 81 cases, VASP's barriers and energies differed from that code's by a mean 0.016 eV in r²SCAN+rVV10 (1.4% of their mean size), by 0.009 eV or less in HSE06-D3(BJ) and RPBE (under 1%), and by 0.031 eV in rev-vdW-DF2 (3%). In the 38 quickest of 64 cases that were repeated whole, r²SCAN+rVV10's values differed by a median 0.013 eV (1%). But three of those searches ended with another path or site, and had values up to fourfold, or 1.5 eV, apart. RPBE has no dispersion term, so can put a state that dispersion binds, as it does a large adsorbed molecule, far too high. The methods' agreement is therefore also counted without it. A value “on a cluster” is a hybrid's on the slab, corrected to the named method on a cluster that is cut from it, and so isn't independent of that hybrid's."}], "members": [{"member": "hydroxylated α-Al₂O₃(0001), with 15.3 bridging OH per nm²", "note": "Its own record lists a doubt.", "r²SCAN+rVV10": -2.05, "HSE06-D3(BJ)": -2.11, "rev-vdW-DF2": -1.84, "RPBE": -0.65}, {"member": "α-cristobalite SiO₂(101) with 4.9 single silanols per nm²", "r²SCAN+rVV10": -1.47, "CCSD(T) on a cluster": -1.46, "HSE06-D3(BJ)": -1.47, "rev-vdW-DF2": -1.29, "RPBE": -0.51, "ωB97M-V on a cluster": -1.46}, {"member": "β-Si₃N₄(0001) with 6.0 NH₂ and 6.0 NH per nm²", "note": "Its own record lists a doubt.", "r²SCAN+rVV10": -1.8, "HSE06-D3(BJ)": -1.9, "rev-vdW-DF2": -1.64, "RPBE": -0.81, "ωB97M-V on a cluster": -1.86}], "agreement": {"margin": 0.03, "all methods but RPBE and CCSD(T) on a cluster and ωB97M-V on a cluster": {"on_each_member's_sign": {"agree": 3, "disagree": 0}, "on_each_pair's_order": {"agree": 3, "disagree": 0}}, "all methods": {"on_each_member's_sign": {"agree": 3, "disagree": 0}, "on_each_pair's_order": {"agree": 2, "disagree": 1}}, "HSE06-D3(BJ) against r²SCAN+rVV10": {"on_each_member's_sign": {"agree": 3, "disagree": 0}, "on_each_pair's_order": {"agree": 3, "disagree": 0}, "mean_difference": -0.0533, "mean_absolute_difference_as_percent_of_the_mean_size": 3.0, "mean_absolute_difference_in_changes_between_members_as_percent_of_their_mean_size": 17.2}, "rev-vdW-DF2 against r²SCAN+rVV10": {"on_each_member's_sign": {"agree": 3, "disagree": 0}, "on_each_pair's_order": {"agree": 3, "disagree": 0}, "mean_difference": 0.183, "mean_absolute_difference_as_percent_of_the_mean_size": 10.3, "mean_absolute_difference_in_changes_between_members_as_percent_of_their_mean_size": 8.6}, "RPBE against r²SCAN+rVV10": {"on_each_member's_sign": {"agree": 3, "disagree": 0}, "on_each_pair's_order": {"agree": 2, "disagree": 1}, "mean_difference": 1.12, "mean_absolute_difference_as_percent_of_the_mean_size": 63.0, "mean_absolute_difference_in_changes_between_members_as_percent_of_their_mean_size": 75.9}, "ωB97M-V on a cluster against r²SCAN+rVV10": {"on_each_member's_sign": {"agree": 2, "disagree": 0}, "on_each_pair's_order": {"agree": 1, "disagree": 0}, "mean_difference": -0.025, "mean_absolute_difference_as_percent_of_the_mean_size": 2.1, "mean_absolute_difference_in_changes_between_members_as_percent_of_their_mean_size": 21.2}}}, {"quantity": "the reaction energy, in eV", "methods_and_checks": [{"for": ["hydroxylated α-Al₂O₃(0001), with 15.3 bridging OH per nm²"], "about": "Plane-wave PAW DFT on slabs in VASP 6.6.1, with no zero-point terms. A learned potential proposed the structures, r²SCAN+rVV10 converged them, and any other method is a single point on those. This sort of step missed our check against measurements. Against 4 measured apparent activation energies, of silanes with silica's OH and of water with Al–CH₃, with zero-point terms added, r²SCAN+rVV10 was off by 0.27 eV on average (31% of their mean size), and too low in 2. On the same structures the error was 0.26 eV (30%) in HSE06-D3(BJ), 0.28 eV (33%) in rev-vdW-DF2, 0.48 eV (56%) in RPBE. Of 5 differences over 0.3 eV between those cases, r²SCAN+rVV10 had the right sign in 3, and was off by 0.45 eV (55%) on average. One reference was measured in supercritical CO₂, and one is our slope through two measured rates. No barrier of a metal precursor, or on a nitride, was checked. As a rough test of energies, one molecule's ligand exchanges in r²SCAN+rVV10 released this share of a whole cycle's measured heat, which includes the film's condensation: 72% for Al₂O₃. These checks, and any counts of repeated searches, are from calculations in our DFT code, another code. On our DFT code's structures for 81 cases, VASP's barriers and energies differed from that code's by a mean 0.016 eV in r²SCAN+rVV10 (1.4% of their mean size), by 0.009 eV or less in HSE06-D3(BJ) and RPBE (under 1%), and by 0.031 eV in rev-vdW-DF2 (3%). In the 38 quickest of 64 cases that were repeated whole, r²SCAN+rVV10's values differed by a median 0.013 eV (1%). But three of those searches ended with another path or site, and had values up to fourfold, or 1.5 eV, apart. RPBE has no dispersion term, so can put a state that dispersion binds, as it does a large adsorbed molecule, far too high. The methods' agreement is therefore also counted without it."}, {"for": ["α-cristobalite SiO₂(101) with 4.9 single silanols per nm²", "β-Si₃N₄(0001) with 6.0 NH₂ and 6.0 NH per nm²"], "about": "Plane-wave PAW DFT on slabs in VASP 6.6.1, with no zero-point terms. A learned potential proposed the structures, r²SCAN+rVV10 converged them, and any other method is a single point on those. This sort of step missed our check against measurements. Against 4 measured apparent activation energies, of silanes with silica's OH and of water with Al–CH₃, with zero-point terms added, r²SCAN+rVV10 was off by 0.27 eV on average (31% of their mean size), and too low in 2. On the same structures the error was 0.26 eV (30%) in HSE06-D3(BJ), 0.28 eV (33%) in rev-vdW-DF2, 0.48 eV (56%) in RPBE. Of 5 differences over 0.3 eV between those cases, r²SCAN+rVV10 had the right sign in 3, and was off by 0.45 eV (55%) on average. One reference was measured in supercritical CO₂, and one is our slope through two measured rates. No barrier of a metal precursor, or on a nitride, was checked. As a rough test of energies, one molecule's ligand exchanges in r²SCAN+rVV10 released this share of a whole cycle's measured heat, which includes the film's condensation: 72% for Al₂O₃. These checks, and any counts of repeated searches, are from calculations in our DFT code, another code. On our DFT code's structures for 81 cases, VASP's barriers and energies differed from that code's by a mean 0.016 eV in r²SCAN+rVV10 (1.4% of their mean size), by 0.009 eV or less in HSE06-D3(BJ) and RPBE (under 1%), and by 0.031 eV in rev-vdW-DF2 (3%). In the 38 quickest of 64 cases that were repeated whole, r²SCAN+rVV10's values differed by a median 0.013 eV (1%). But three of those searches ended with another path or site, and had values up to fourfold, or 1.5 eV, apart. RPBE has no dispersion term, so can put a state that dispersion binds, as it does a large adsorbed molecule, far too high. The methods' agreement is therefore also counted without it. A value “on a cluster” is a hybrid's on the slab, corrected to the named method on a cluster that is cut from it, and so isn't independent of that hybrid's."}], "members": [{"member": "hydroxylated α-Al₂O₃(0001), with 15.3 bridging OH per nm²", "note": "Its own record lists a doubt.", "r²SCAN+rVV10": -0.75, "HSE06-D3(BJ)": -0.84, "rev-vdW-DF2": -0.64, "RPBE": 0.11}, {"member": "α-cristobalite SiO₂(101) with 4.9 single silanols per nm²", "r²SCAN+rVV10": -0.79, "CCSD(T) on a cluster": -0.88, "HSE06-D3(BJ)": -0.74, "rev-vdW-DF2": -0.69, "RPBE": -0.1, "ωB97M-V on a cluster": -0.82}, {"member": "β-Si₃N₄(0001) with 6.0 NH₂ and 6.0 NH per nm²", "note": "Its own record lists a doubt. In RPBE another of its products lies lower.", "r²SCAN+rVV10": 0.14, "HSE06-D3(BJ)": 0.05, "rev-vdW-DF2": 0.24, "RPBE": 1.18}], "agreement": {"margin": 0.03, "all methods but RPBE and CCSD(T) on a cluster and ωB97M-V on a cluster": {"on_each_member's_sign": {"agree": 3, "disagree": 0}, "on_each_pair's_order": {"agree": 2, "disagree": 1}}, "all methods": {"on_each_member's_sign": {"agree": 2, "disagree": 1}, "on_each_pair's_order": {"agree": 2, "disagree": 1}}, "HSE06-D3(BJ) against r²SCAN+rVV10": {"on_each_member's_sign": {"agree": 3, "disagree": 0}, "on_each_pair's_order": {"agree": 2, "disagree": 1}, "mean_difference": -0.0433, "mean_absolute_difference_as_percent_of_the_mean_size": 13.7, "mean_absolute_difference_in_changes_between_members_as_percent_of_their_mean_size": 15.1}, "rev-vdW-DF2 against r²SCAN+rVV10": {"on_each_member's_sign": {"agree": 3, "disagree": 0}, "on_each_pair's_order": {"agree": 3, "disagree": 0}, "mean_difference": 0.103, "mean_absolute_difference_as_percent_of_the_mean_size": 18.5, "mean_absolute_difference_in_changes_between_members_as_percent_of_their_mean_size": 1.1}, "RPBE against r²SCAN+rVV10": {"on_each_member's_sign": {"agree": 2, "disagree": 1}, "on_each_pair's_order": {"agree": 3, "disagree": 0}, "mean_difference": 0.863, "mean_absolute_difference_as_percent_of_the_mean_size": 154.2, "mean_absolute_difference_in_changes_between_members_as_percent_of_their_mean_size": 37.6}}}]}